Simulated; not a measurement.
{"formula": "RbPu(CO3)2", "space_group": "C2/c", "property": "magnetic ordering temperature, exchange couplings and magnons", "method": {"name": "r²SCAN+U (U = 1 eV on Pu) fit to collinear orders' energies, with a classical Monte Carlo", "program": "The DFT code and UppASD 6.0.2", "known_error": "Our tests had too few crystals with such spins to give its error."}, "notes": ["The couplings are from the energies of collinear orders, with the relaxed crystal held. 14 runs were made, in cells of up to 40 atoms. The k-meshes have 18 to 36 points.", "The Curie–Weiss temperature is much rougher than an ordering temperature, and can have the wrong sign where couplings compete.", "With the same couplings, quantum spins S would have mean-field and Curie–Weiss temperatures (S + 1)/S times as large as these classical ones.", "With a U the couplings and magnons may still be too strong. Classical spins order too low, which can hide that in the temperature.", "The remaining notes are on the crystal's structure and ground state.", "With spin–orbit coupling a gap in r²SCAN+U is usually too narrow, so it needn't be nearer the real one than the gap without.", "r²SCAN+U can choose the wrong magnetic order, or give one to a crystal that really has none."], "caution": "Some of these results are doubtful; see the notes after them.", "values": {"neel_temperature_K": null}, "structure": {"cell": {"a": 8.889, "b": 9.793, "c": 7.156, "beta": 111.04}, "sites": [["Rb", "4e", 0, 0.1184, 0.25], ["Pu", "4e", 0, 0.6063, 0.25], ["C", "8f", 0.2264, 0.3818, 0.2547], ["O", "8f", 0.0867, 0.3823, 0.1094], ["O", "8f", 0.1752, 0.2162, 0.7241], ["O", "8f", 0.2419, 0.0175, 0.6226]], "relaxed_in": "r²SCAN+U (U = 1 eV on Pu)", "starting_structure": "a calculated one from the Alexandria database"}, "ground_state": {"method": "r²SCAN+U", "program": "dft", "energy_above_hull_meV_per_atom": 0, "magnetic_order": "antiferromagnetic"}, "notes_on_the_results": {"notes": ["Because of the f moments of Pu, none of the figures below is given as a value.", "They are fitted to E = −Σ J e·e over pairs of unit vectors, so a positive J favours parallel spins. There are 5 couplings, out to 7.2 Å, which take in those of longer bonds. The fit misses the energies by 0.00 meV per spin, where those energies span 2.2 meV per spin. The spins are Pu 5.0 μB, by the orders' net moments. Spin–orbit coupling is left out, and the functional describes the f moments of Pu badly, so what follows may be far from the truth.", "The chief couplings in meV, each with the first atom's number of such neighbours and how their spins lie: Pu–Pu −0.79 (2 at 4.14 Å, opposed), +0.30 (2 at 5.39 Å, parallel), 0.00 (4 at 6.61 Å, opposed), 0.00 (2 at 7.16 Å, parallel), 0.00 (2 at 7.20 Å, parallel).", "All of one atom's couplings add up to: Pu +2.21 meV. In such a sum each counts as positive where it favours this order. In the model, parallel spins lie 1.6 meV per spin above this order, with the structure held.", "In the model this order is stable against every small turn, so no spiral, canting or other order lies lower.", "In a classical Monte Carlo (UppASD) it orders at 4.9 K, against 8.5 K in mean field. The Curie–Weiss temperature is −3.8 K for these classical spins.", "Magnons, by UppASD's linear spin-wave theory without anisotropy: their band is 1.1 meV wide, and long waves travel at 0.38 km/s in the fastest direction and 0.23 in the slowest.", "The remaining notes are on the crystal's structure and ground state.", "The ground state's moments on plutonium are the spins alone, without the orbital moments that spin–orbit coupling brings. The real moments on plutonium, and their order, may be quite different, or they may vanish.", "The ground state's band edges weren't searched for again with spin–orbit coupling, so its gap with that may be too wide."]}, "run_times": {"this_property": ["r²SCAN+U single point, 12 runs (40 atoms, spin-polarised): from 19 s (18 k-points) to 65 s (20 k-points) on 16 vCPUs, summing to 8.5 min.", "r²SCAN+U single point, 2 runs (20 atoms, 36 k-points, spin-polarised): 46 to 66 s each on 4 vCPUs (Intel Xeon).", "UppASD, classical Heisenberg Monte Carlo temperature scan with the model's ground state and spin waves (4 spins and 24 couplings per cell, supercells of some thousands of spins): 23 s on 16 vCPUs (AMD EPYC).", "Together these used 2.5 vCPU-hours."]}}